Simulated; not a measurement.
{"formula": "La6SnS5", "space_group": "C2/m", "property": "electric field gradients and quadrupole couplings", "method": {"name": "r²SCAN+rVV10", "program": "dft", "known_error": "In our tests on 74 crystals, 83 quadrupole couplings of various elements lay typically 10% from the measured ones, and within 25% four times in five, though small ones can be far off."}, "notes": ["The gradients are for atoms at rest. Vzz is the tensor's principal value of largest size. A coupling is the size of eQVzz/h, for the isotope's tabulated quadrupole moment Q (Stone, IAEA, INDC(NDS)-0833, 2021). A site's number counts its element's sites in the structure's order.", "Spin–orbit coupling is left out, which can move the gradients at and beside Sn. In our tests it moved some heavy elements' by next to nothing, and Bi's in Bi₂Se₃ by over half."], "caution": "Some of these results are doubtful; see the notes after them.", "values": {"sites": {"La1": {"Vzz_1e21_V_per_m2": -6.59, "asymmetry": 0.0, "Vzz_axis": "along its bonds to S and Sn", "isotope": "139La", "quadrupole_coupling_size_MHz": 32.8, "highest_NQR_line_MHz": 7.04}, "La2": {"Vzz_1e21_V_per_m2": -6.39, "asymmetry": 0.06, "Vzz_axis": "along its bonds to S and Sn", "isotope": "139La", "quadrupole_coupling_size_MHz": 31.8, "highest_NQR_line_MHz": 6.81}, "Sn": {"Vzz_1e21_V_per_m2": 0.86, "asymmetry": 0.32}, "S1": {"Vzz_1e21_V_per_m2": 1.25, "asymmetry": 0.07, "isotope": "33S", "quadrupole_coupling_size_MHz": 2.09, "highest_NQR_line_MHz": 1.05}, "S2": {"Vzz_1e21_V_per_m2": 0.76, "asymmetry": 0.04, "isotope": "33S", "quadrupole_coupling_size_MHz": 1.28, "highest_NQR_line_MHz": 0.638}, "S3": {"Vzz_1e21_V_per_m2": 0.79, "asymmetry": 0.42, "isotope": "33S", "quadrupole_coupling_size_MHz": 1.33, "highest_NQR_line_MHz": 0.684}}}, "structure": {"cell": {"a": 7.346, "b": 12.731, "c": 7.341, "beta": 109.54}, "sites": [["La", "4i", 0.2596, 0, 0.7424], ["La", "8j", 0.241, 0.3275, 0.7413], ["Sn", "2a", 0, 0, 0], ["S", "2d", 0, 0.5, 0.5], ["S", "4g", 0, 0.3326, 0], ["S", "4h", 0, 0.1618, 0.5]], "relaxed_in": "r²SCAN+rVV10", "starting_structure": "a calculated one from the Alexandria database"}, "ground_state": {"method": "r²SCAN+rVV10", "program": "dft", "energy_above_hull_meV_per_atom": 31, "magnetic_order": "none"}, "notes_on_the_results": {"notes": ["At Sn, S1, S2 and S3, a coarser mesh of k-points may change the gradient by up to a quarter, or by 0.04 × 10²¹ V/m² where it is small."]}, "run_times": {"this_property": ["r²SCAN+rVV10 single point with electric field gradients, 2 runs (12 atoms): 15 s (288 k-points) and 27 s (576 k-points) on 16 vCPUs (AMD EPYC)."]}}